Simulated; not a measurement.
{"formula": "BiScO3", "space_group": "Pnma", "property": "electric field gradients and quadrupole couplings", "method": {"name": "r²SCAN", "program": "dft", "known_error": "In our tests on 74 crystals, 83 quadrupole couplings of various elements lay typically 10% from the measured ones, and within 25% four times in five, though small ones can be far off."}, "notes": ["The gradients are for atoms at rest. Vzz is the tensor's principal value of largest size. A coupling is the size of eQVzz/h, for the isotope's tabulated quadrupole moment Q (Stone, IAEA, INDC(NDS)-0833, 2021, and for Bi arXiv:2503.19488). A site's number counts its element's sites in the structure's order. The gradients are calculated with harder PAW data than usual, which can change the gradients at elements other than Bi by about a tenth.", "Spin–orbit coupling is left out, which can move the gradients at and beside Bi. In our tests it moved some heavy elements' by next to nothing, and Bi's in Bi₂Se₃ by over half.", "The remaining notes are on the crystal's structure and ground state.", "A crystal with this formula and space group has been made, but this one began from another, predicted structure, and needn't have the same arrangement of atoms.", "A real form can lie above another if it is made at high pressure or temperature. DFT can also misrank two forms, as r²SCAN puts rutile above anatase, and hcp Co above bcc.", "With spin–orbit coupling a gap in r²SCAN is usually too narrow, so it needn't be nearer the real one than the gap without."], "caution": "Some of these results are doubtful; see the notes after them.", "values": {"sites": {"Bi": {"Vzz_1e21_V_per_m2": -12.8, "asymmetry": 0.72, "Vzz_axis": "at 41° to its shortest bond (to O)", "isotope": "209Bi", "quadrupole_coupling_size_MHz": 131, "highest_NQR_line_MHz": 20.9}, "Sc": {"Vzz_1e21_V_per_m2": 0.7, "asymmetry": 0.71, "isotope": "45Sc", "quadrupole_coupling_size_MHz": 3.72, "highest_NQR_line_MHz": 0.754}, "O1": {"Vzz_1e21_V_per_m2": 4.54, "asymmetry": 0.17, "isotope": "17O", "quadrupole_coupling_size_MHz": 2.81, "highest_NQR_line_MHz": 0.839}, "O2": {"Vzz_1e21_V_per_m2": 2.42, "asymmetry": 0.91, "isotope": "17O", "quadrupole_coupling_size_MHz": 1.5, "highest_NQR_line_MHz": 0.401}}}, "structure": {"cell": {"a": 5.866, "b": 8.035, "c": 5.549}, "sites": [["Bi", "4c", 0.0402, 0.25, 0.4898], ["Sc", "4a", 0, 0, 0], ["O", "4c", 0.4644, 0.25, 0.6166], ["O", "8d", 0.1907, 0.555, 0.6822]], "relaxed_in": "r²SCAN", "starting_structure": "a calculated one from the Alexandria database"}, "ground_state": {"method": "r²SCAN", "program": "dft", "energy_above_hull_meV_per_atom": 36, "magnetic_order": "none"}, "notes_on_the_results": {"notes": ["By Löwdin's projections, Bi's p orbital along the axis of Vzz holds 0.54 electrons, and the two across it 0.54 each on average. These counts move charge from anions to cations, so they compare only between sites with like neighbours, and to about 0.03 electron. In our tests an imbalance of under 0.2 electron followed the gradient poorly.", "Where the asymmetry is near 1, Vzz's sign and axis say little.", "The remaining notes are on the crystal's structure and ground state.", "Another structure of this formula, one from the Materials Project in space group C2/c, lies 11 meV per atom below the crystal.", "Without spin–orbit coupling, a wide gap in r²SCAN of an oxide of Bi is typically within about 10% of the measured edge of absorption."]}, "run_times": {"this_property": ["r²SCAN single point with electric field gradients (20 atoms, 150 k-points, 800 eV cutoff): 47 s on 4 vCPUs (AMD EPYC).", "r²SCAN single point (20 atoms, 150 k-points): 29 s on 4 vCPUs (AMD EPYC).", "Together these used 5.1 vCPU-minutes."]}}